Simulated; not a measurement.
{"formula": "Ag3MgF6", "space_group": "P2_1/c", "property": "band gap and magnetic moments under pressure", "method": {"name": "r²SCAN, from cells of slightly less and more volume with the shape and atoms relaxed, at 0 K", "program": "dft", "known_error": "In our tests of r²SCAN on nine mostly stiff crystals without moments, the gap's dE/d ln V was on average 1.0 eV from the measured one and its dE/dP 7 meV per GPa, though a soft crystal's error per GPa can be many times that, and those tests say nothing of a magnet's slopes."}, "notes": ["The remaining notes are on the crystal's structure and ground state.", "r²SCAN can choose the wrong magnetic order, or give one to a crystal that really has none."], "caution": "Some of these results are doubtful; see the notes after them.", "values": {"gap_slope_with_pressure_meV_per_GPa": 14.2, "gap_slope_with_log_volume_eV": -1.02, "least_direct_gap_slope_with_log_volume_eV": -0.8, "log_moment_slope_with_log_volume": 0.1, "hydrostatic_bulk_modulus_GPa": 71.7}, "structure": {"cell": {"a": 5.428, "b": 5.624, "c": 10.036, "beta": 119.5}, "sites": [["Ag", "2a", 0, 0, 0], ["Ag", "4e", 0.2674, 0.0531, 0.7569], ["Mg", "2d", 0.5, 0, 0.5], ["F", "4e", 0.1897, 0.0346, 0.2897], ["F", "4e", 0.2644, 0.697, 0.0611], ["F", "4e", 0.3717, 0.2076, 0.0625]], "relaxed_in": "r²SCAN", "starting_structure": "a calculated one from the Alexandria database"}, "ground_state": {"method": "r²SCAN", "program": "dft", "energy_above_hull_meV_per_atom": 28, "band_gap_eV": 0.3, "magnetic_order": "ferromagnetic", "kind_of_order_is_decided_in_this_method": false}, "notes_on_the_results": {"notes": ["With 1% less and more volume (steps of 0.01 in ln V), and the shape and atoms relaxed, in the same magnetic order, the pressure changes by +0.74 and −0.70 GPa, which is a bulk modulus of 71.7 GPa. Each 1% of volume changes a by 0.31%, b by 0.22% and c by 0.55%, and the angles too.", "The r²SCAN gap changes by +11 meV when squeezed and by −10 meV when stretched, so dE/d ln V is −1.02 eV and dE/dP is 14.2 meV per GPa.", "The least direct gap changes by +8 meV when squeezed and by −8 meV when stretched, so its dE/d ln V is −0.80 eV and its dE/dP is 11.2 meV per GPa.", "The integral of the spin density's size, which is 0.11 μB per atom, changes by −0.10% when squeezed and by +0.09% when stretched, so d ln m/d ln V is 0.10. The net moment doesn't change.", "A slope of under 1 eV in the volume is within the method's error, so even its sign is unsure.", "The remaining notes are on the crystal's structure and ground state.", "The magnetic order is undecided, since the lowest states are too close to rank with confidence.", "The gap depends on the order: in r²SCAN and on the same k-points, another state, with opposed spins and no net moment, has a gap that is 0.07 eV wider.", "Without a U, the gap in r²SCAN of a compound with moments on an open d shell can be several times too narrow."]}, "run_times": {"this_property": ["r²SCAN relaxation in a fixed cell, 9 runs (20 atoms, 150 k-points, spin-polarised): from 20 s (1 step) to 55 s (5 steps) on 16 vCPUs (AMD EPYC), summing to 5.2 min.", "r²SCAN single point with band energies, 3 runs (20 atoms, 150 k-points, bands at 46 k-points, spin-polarised): 21 to 31 s each on 16 vCPUs (AMD EPYC), summing to 77 s.", "Together these used 1.7 vCPU-hours."]}}